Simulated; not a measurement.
{"formula": "LaSbS2Br2", "space_group": "P2_1/c", "property": "relaxed structure and ground state", "method": {"name": "rVV10", "program": "VASP 6.6.1", "in_general": "The crystal is relaxed with density functional theory in VASP, a plane-wave PAW code, using rVV10, a nonlocal van der Waals functional, with spin. DFT starts from a learned potential's guess (PET-MAD or PET-OMat) where that lies near the starting structure, and from the starting structure too where the guess goes far. A few collinear magnetic orders are tried wherever a moment survives, and the relaxation keeps the starting symmetry unless such an order lowers it. All this is at 0 K, for perfectly ordered crystals, without zero-point energy, spin–orbit coupling or a Hubbard U. VASP gives the energies, forces and stresses, and our own optimiser moves the atoms and the cell, with the stress corrected for the finite cutoff."}, "values": {"volume_Å3_per_atom": 28.78, "density_g_per_cm3": 4.66, "formation_energy_eV_per_atom": -1.371, "band_gap_eV": 1.99, "least_direct_gap_eV": 2.04, "magnetic_order": "none"}, "structure": {"cell": {"a": 8.871, "b": 9.317, "c": 17.267, "beta": 104.57}, "sites": [["La", "4e", 0.1117, 0.1293, 0.2353], ["La", "4e", 0.3772, 0.6211, 0.2566], ["Sb", "4e", 0.228, 0.6541, 0.9476], ["Sb", "4e", 0.2346, 0.0475, 0.9603], ["S", "4e", 0.0268, 0.6513, 0.4494], ["S", "4e", 0.1613, 0.6708, 0.8006], ["S", "4e", 0.1654, 0.0733, 0.8128], ["S", "4e", 0.4278, 0.6497, 0.4483], ["Br", "4e", 0.052, 0.6134, 0.1231], ["Br", "4e", 0.3373, 0.5698, 0.6564], ["Br", "4e", 0.3409, 0.1821, 0.6633], ["Br", "4e", 0.4245, 0.1177, 0.371]], "relaxed_in": "rVV10", "starting_structure": "a measured one from the Crystallography Open Database", "before_relaxation": {"space_group": "P2_1/c", "cell": {"a": 8.785, "b": 9.236, "c": 17.372, "beta": 104.09}, "sites": [["La", "4e", 0.1139, 0.1351, 0.2366], ["La", "4e", 0.3776, 0.6301, 0.2555], ["Sb", "4e", 0.2269, 0.6602, 0.946], ["Sb", "4e", 0.2304, 0.0446, 0.9536], ["S", "4e", 0.027, 0.6493, 0.4481], ["S", "4e", 0.1606, 0.666, 0.804], ["S", "4e", 0.1632, 0.0655, 0.8117], ["S", "4e", 0.4266, 0.6484, 0.448], ["Br", "4e", 0.0549, 0.6247, 0.1274], ["Br", "4e", 0.3385, 0.5607, 0.6593], ["Br", "4e", 0.3421, 0.1756, 0.6652], ["Br", "4e", 0.4224, 0.1276, 0.3679]]}}, "measured": ["Measured at an unlisted temperature: a = 8.785 Å, b = 9.236 Å, c = 17.372 Å and β = 104.09° (Gout et al., Journal of Solid State Chemistry 158, 218, 2001; COD 1526152). The relaxed volume is 1.0% larger. In the measured cell, the relaxed fractional coordinates put every atom within 0.13 Å of its measured place."], "notes_on_the_results": {"notes": ["Relaxed LaSbS₂Br₂: space group P2_1/c, 48 atoms in the primitive cell, 28.78 Å³ per atom, 4.66 g/cm³", "Neighbours: La1 has 5 S at 2.99 to 3.12 Å and 4 Br (2 at 3.15, 1 at 3.17 and 1 at 3.27 Å). La2 has 3 S (1 at 2.94, 1 at 2.96 and 1 at 3.24 Å) and 6 Br at 3.13 to 3.33 Å [LaS₃Br₆ tricapped trigonal prism]. Sb1 has 3 S (1 at 2.46, 1 at 2.54 and 1 at 2.55 Å) [SbS₃ trigonal pyramid]. Sb2 has 5 S (3 at 2.48 to 2.59 and 2 at 3.16 to 3.25 Å) and 1 Br at 3.46 Å [SbS₃ trigonal pyramid; 2 more Br at 4.03 to 4.08 Å]. S1 has 3 Sb (1 at 2.55, 1 at 2.59 and 1 at 3.25 Å, the nearest two 91° apart) and 1 La at 3.12 Å. S2 and S3 have 1 Sb at 2.46 to 2.48 Å and 3 La at 2.94 to 3.06 Å. S4 has 3 Sb (1 at 2.54, 1 at 2.56 and 1 at 3.16 Å, the nearest two 92° apart) and 1 La at 3.24 Å. Br1 and Br4 have 2 La at 3.15 to 3.21 Å (87 to 91° apart). Br2 has 3 La (1 at 3.15, 1 at 3.27 and 1 at 3.33 Å) and 1 Sb at 3.46 Å. Br3 has 3 La (1 at 3.13, 1 at 3.17 and 1 at 3.23 Å). The shortest Sb–Sb distance is 3.67 Å.", "Formation energy: −1.371 eV per atom, from double hcp La (space group P6_3/mmc), rhombohedral Sb (space group R-3m), orthorhombic S₈ (space group Fddd) and solid Br₂ (space group Cmce).", "Magnetism: no moments survive from a start with parallel spins.", "Band gap (rVV10): 1.99 eV, indirect, from a point near k = (0.5, 0.25, 0) to a point near k = (0.24, 0, −0.54). At their nearest, the two edges' k-points lie 0.28 Å⁻¹ apart. The least direct gap is 2.04 eV, at a point near k = (0.36, 0.04, −0.56). Here k is in the reciprocal axes of the conventional cell."]}, "run_times": {"this_calculation": ["The learned potential PET-MAD, first guess at the structure, which DFT may not use (48 atoms): 16 s on 4 vCPUs (AMD EPYC).", "VASP, rVV10 single point (48 atoms, 4 k-points, spin-polarised, light settings): 34 min on 32 vCPUs (Intel Xeon).", "The learned potential PET-OMat, finite-difference Hessian to precondition DFT's relaxation, 2 runs (48 atoms): 14 to 15 s each on 4 vCPUs (Intel Xeon).", "VASP, rVV10 relaxation, 2 runs (48 atoms): 47 min (4 k-points, 10 steps) and 60 min (24 k-points, 3 steps) on 32 vCPUs.", "VASP, rVV10 single point with band energies (48 atoms, 12 k-points, bands at 80 k-points): 2.6 h on 32 vCPUs (Intel Xeon).", "Together these used 159 vCPU-hours."]}}